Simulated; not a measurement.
{"formula": "C16H16N2O3S", "space_group": "P-1", "property": "orbital make-up of the electronic states", "method": {"name": "r²SCAN+rVV10, with Löwdin's projections of the states", "program": "our DFT code", "known_error": "In our tests on 61 crystals, our DFT code and VASP agreed within 0.05 eV on a centre and 1 point on a share nine times in ten, but another choice of orbitals often changes a share by 10 to 60% of itself, and typically moves a centre by 0.1 eV, or by 0.3 for an early metal's d and 0.7 for a metal's p."}, "notes": ["Our DFT code projects the states on free atoms' orbitals, made orthogonal by Löwdin's method, and our own script averages over energy, so counts and shares are approximate.", "A shell's centre is the mean energy of the middle 80% of its filled states, over all its element's atoms, and its marks are the means around their 10% and 90% points. Its count includes its share of the bonds, so a formally empty shell has one too.", "Energies are from the valence-band top, and states are counted down to −12 eV. A shell may have gaps between its marks, so its centre is a mean and needn't be a level. Weight in a distant band can pull a mark far out, and the centre too.", "The shares of the highest filled and the lowest empty state are means over any states that are degenerate with them. Those within 0.3 eV can differ, since a flatter band nearby can outweigh that state.", "The rest of the states lies in shells that aren't named, such as most elements' outer s, or in no orbital, as between the atoms.", "The remaining notes are on the crystal's structure and ground state.", "In a crystal of molecules, the gap in r²SCAN+rVV10 was typically 35 to 45% narrower than by G₀W₀ in our tests."], "caution": "Some of these results are doubtful; see the notes after them.", "values": {"filled_shells": {"C 2p": {"electrons_per_atom": 2.7, "centre_eV": -5.31, "lower_mark_eV": -9.7, "upper_mark_eV": -1.3}, "H 1s": {"electrons_per_atom": 0.7, "centre_eV": -6.04, "lower_mark_eV": -10.0, "upper_mark_eV": -3.2}, "O 2p": {"electrons_per_atom": 4.3, "centre_eV": -4.5, "lower_mark_eV": -8.1, "upper_mark_eV": -1.3}, "N 2p": {"electrons_per_atom": 3.7, "centre_eV": -6.42, "lower_mark_eV": -10.8, "upper_mark_eV": -1.5}, "S 3p": {"electrons_per_atom": 4.4, "centre_eV": -1.41, "lower_mark_eV": -4.9, "upper_mark_eV": -0.2}}, "shares_within_0.3_eV_of_the_valence_band_top_percent": {"C 2p": 44, "S 3p": 34, "O 2p": 13, "N 2p": 6, "H 1s": 2, "the rest": 2}, "shares_within_0.3_eV_of_the_conduction_band_bottom_percent": {"C 2p": 65, "O 2p": 16, "S 3p": 8, "N 2p": 6, "H 1s": 1, "the rest": 4}, "shares_of_the_highest_filled_state_percent": {"C 2p": 50, "S 3p": 27, "N 2p": 11, "O 2p": 9, "H 1s": 1, "the rest": 2}, "shares_of_the_lowest_empty_state_percent": {"C 2p": 66, "O 2p": 16, "N 2p": 6, "S 3p": 6, "H 1s": 2, "the rest": 4}}, "structure": {"cell": {"a": 7.393, "b": 8.996, "c": 12.022, "alpha": 92.1, "beta": 104.4, "gamma": 111.02}, "sites": [["C", "2i", 0.0187, 0.193, 0.4482], ["C", "2i", 0.0139, 0.7451, 0.3532], ["C", "2i", 0.0646, 0.3018, 0.5471], ["C", "2i", 0.1047, 0.2417, 0.3596], ["C", "2i", 0.1621, 0.6065, 0.9223], ["C", "2i", 0.197, 0.4607, 0.5539], ["C", "2i", 0.2336, 0.4017, 0.3663], ["C", "2i", 0.224, 0.8732, -0.0024], ["C", "2i", 0.2326, 0.9792, 0.0893], ["C", "2i", 0.2747, 0.1403, 0.0785], ["C", "2i", 0.2611, 0.9312, 0.8966], ["C", "2i", 0.2789, 0.5123, 0.4638], ["C", "2i", 0.2889, 0.9577, 0.298], ["C", "2i", 0.3086, 0.1973, 0.9766], ["C", "2i", 0.3022, 0.0926, 0.8865], ["C", "2i", 0.4081, 0.6018, 0.2641], ["H", "2i", 0.0723, 0.1583, 0.2834], ["H", "2i", 0.0556, 0.8084, 0.1722], ["H", "2i", 0.039, 0.5996, 0.8472], ["H", "2i", 0.0825, 0.9311, 0.5594], ["H", "2i", 0.127, 0.4906, 0.9536], ["H", "2i", 0.2339, 0.545, 0.6307], ["H", "2i", 0.2837, 0.9102, 0.461], ["H", "2i", 0.2793, 0.2203, 0.1496], ["H", "2i", 0.2637, 0.8536, 0.8268], ["H", "2i", 0.3027, 0.6397, 0.8978], ["H", "2i", 0.3029, 0.6632, 0.2537], ["H", "2i", 0.3384, 0.3227, 0.9674], ["H", "2i", 0.33, 0.1353, 0.8068], ["H", "2i", 0.3791, 0.6366, 0.4713], ["H", "2i", 0.4564, 0.6002, 0.1859], ["H", "2i", 0.4601, 0.3376, 0.6618], ["O", "2i", 0.0771, 0.3276, 0.7456], ["O", "2i", 0.1808, 0.7183, 0.0161], ["O", "2i", 0.3082, 0.4369, 0.2748], ["N", "2i", 0.1819, 0.9119, 0.1868], ["N", "2i", 0.1955, 0.8764, 0.3769], ["S", "2i", 0.4796, 0.8976, 0.6528]], "relaxed_in": "r²SCAN+rVV10", "starting_structure": "a measured one from the Crystallography Open Database"}, "ground_state": {"method": "r²SCAN+rVV10", "program": "our DFT code", "energy_above_hull_meV_per_atom": 210, "magnetic_order": "none"}, "notes_on_the_results": {"notes": ["What a shell has below the lowest energy that is counted, as in the 2s bands of N, O and F, is left out, so its count can be short. That limit may run through a band here, so the marks and centres of N 2p may depend on it.", "The remaining notes are on the crystal's structure and ground state.", "Its volume ends 7% smaller than in the measured structure from which it began. The calculation leaves out thermal and zero-point expansion."]}, "run_times": {"this_property": ["Our DFT code, r²SCAN+rVV10 single point with density of states (76 atoms, 36 k-points, 315-point k-mesh for the density of states): 3.0 min on 16 vCPUs (AMD EPYC)."]}}